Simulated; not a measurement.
{"formula": "V6GaSi", "space_group": "Pm-3", "property": "surface energy and work function", "of": {"face": "(1 1 1)", "terminations": ["3 V, with Ga at 0.66 Å beneath it as cut", "Si, with 3 V at 0.70 Å beneath it as cut"]}, "method": {"name": "r²SCAN on a slab", "program": "dft", "known_error": "In our r²SCAN tests on four faces of Fe and Ni, work functions were 0.25 to 1.0 eV too low, and Fe's mean surface energy matched measurement; other magnets' are untested."}, "notes": ["The slab was started in the crystal's magnetic order, and no other was tried at the face.", "The surface stress is rough: in our test on one face of a metal, it went from 0.8 to 1.9 N/m with the mesh and the thickness.", "The cut breaks 38.9 V–V (2.42 to 2.89 Å), 15.6 V–Ga (2.65 Å) and 15.6 V–Si (2.62 Å) bonds per nm², for the two new faces together.", "The slab's two sides differ, so its energy and stress are their means, and any pair of numbers is in the order of the terminations.", "The slab is bare and stoichiometric. A learned potential (PET-OMat) chose its cut and starting positions, from which r²SCAN relaxed it, with its middle held. A reconstruction may have been missed, and no other thickness was tried."], "caution": "Some of these results are doubtful; see the notes after them.", "values": {"mean_surface_energy_J_per_m2": 2.55, "work_function_eV": [3.91, 4.19], "mean_tensile_surface_stress_averaged_over_directions_N_per_m": 0.7, "outer_atoms_move_out_from_slab_middle_A": [{"V": -0.14}, {"Si": -0.26}]}, "structure": {"cell": {"a": 4.716}, "sites": [["V", "6f", 0.2567, 0, 0.5], ["Ga", "1a", 0, 0, 0], ["Si", "1b", 0.5, 0.5, 0.5]], "relaxed_in": "r²SCAN", "starting_structure": "a calculated one from the Materials Project", "slab": {"atoms": 32, "thickness_A": 10.9, "surface_cell": {"a": 6.67, "b": 6.67, "gamma": 60.0}}}, "ground_state": {"method": "r²SCAN", "program": "dft", "energy_above_hull_meV_per_atom": 27, "magnetic_order": "ferromagnetic"}, "notes_on_the_results": {"notes": ["Those differ slightly, which adds to the error of any difference between the runs, and can by itself fail a check.", "The final run leaves forces of up to 0.40 eV/Å, so the slab isn't fully relaxed.", "Another cut of this face gives 2.48 J/m².", "The remaining notes are on the crystal's structure and ground state.", "DFT often gives a metal weak moments that the real one lacks, so this one's may not be real."]}, "run_times": {"this_property": ["The learned potential PET-OMat, first guess at the structure, which DFT may not use (8 atoms): 7 s on 4 vCPUs (AMD EPYC).", "The learned potential PET-OMat, screening and relaxations of candidate slabs, 3 runs (at most 96 atoms): from 60 s (1 face) to 2.6 min (9 faces) on 16 vCPUs, summing to 5.0 min.", "r²SCAN relaxation in a fixed cell, with its SCF unconverged (24 atoms, 64 k-points, spin-polarised, cell with vacuum): 12 min on 16 vCPUs (Intel Xeon).", "r²SCAN relaxation in a fixed cell, 3 runs (spin-polarised, cell with vacuum): from 29 min (32 atoms, 48 k-points, 5 steps) to 77 min (24 atoms, 64 k-points, 5 steps) on 16 vCPUs (Intel Xeon), summing to 2.9 h.", "r²SCAN single point, 13 runs (spin-polarised): from 29 s (8 atoms, 2,016 k-points) to 19 min (64 atoms, 60 k-points, cell with vacuum) on 16 vCPUs (Intel Xeon), summing to 53 min.", "r²SCAN relaxation in a fixed cell, 4 runs (spin-polarised, cell with vacuum): from 3.2 min (64 atoms, 24 k-points, 6 steps) to 15 min (64 atoms, 24 k-points, 8 steps) on 16 vCPUs, summing to 40 min.", "Together these used 76 vCPU-hours.", "These runs were for 7 cuts of its faces together."]}}